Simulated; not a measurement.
{"formula": "Cs3AsBr6", "space_group": "P2_1/c", "property": "Bader charges", "method": {"name": "r²SCAN+rVV10, with Bader's analysis of the density", "program": "our DFT code", "known_error": "In our tests on over 100 crystals, our DFT code's and VASP's mean charges of an element differed by 0.01 e in the median, and by about 0.3 e at most, in perchlorates, where our DFT code's match a calculation with all the electrons."}, "notes": ["A Bader charge is not an oxidation state: in a salt it's usually smaller, and in an alloy it also counts how the atoms share the space.", "Our own script averages the atoms' charges, and gives any maximum of the density on a bond between two like atoms of a non-metal or metalloid to those atoms.", "The remaining notes are on the crystal's structure and ground state.", "The gap of a halide in r²SCAN+rVV10 is typically 25 to 35% too narrow, by our tests."], "caution": "The crystal's structure or ground state is in some doubt; see the notes after the results.", "values": {"mean_charges_e": {"Cs": 0.85, "As": 1.09, "Br": -0.61}, "mean_basin_volumes_Å3": {"Cs": 39.9, "As": 15.8, "Br": 41.9}}, "structure": {"cell": {"a": 7.767, "b": 8.753, "c": 14.169, "beta": 123.67}, "sites": [["Cs", "2a", 0, 0, 0], ["Cs", "4e", 0.2928, 0.0837, 0.7556], ["As", "2d", 0.5, 0, 0.5], ["Br", "4e", 0.1952, 0.0246, 0.2832], ["Br", "4e", 0.2466, 0.6508, 0.038], ["Br", "4e", 0.3993, 0.2325, 0.0471]], "relaxed_in": "r²SCAN+rVV10", "starting_structure": "a calculated one from the Alexandria database"}, "ground_state": {"method": "r²SCAN+rVV10", "program": "our DFT code", "energy_above_hull_meV_per_atom": 70, "magnetic_order": "none"}, "notes_on_the_results": {"notes": ["The basins leave out 3% of the cell, where the density is under 0.001 electrons per bohr³.", "The remaining notes are on the crystal's structure and ground state.", "Learned potentials relaxed some other structures of this formula and put them higher, and DFT didn't calculate them, so one may still be lower."]}, "run_times": {"this_property": ["Our DFT code, r²SCAN+rVV10 single point with Bader charges (20 atoms, 60 k-points): 25 s on 16 vCPUs (Intel Xeon)."]}}